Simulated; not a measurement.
{"material": "amorphous Ga₀.₉Si₀.₁O₁.₁₃N₀.₂₈ on GaN", "family": "amorphous insulators on GaN and silicon carbide", "design": {"channel": "GaN", "host": "Ga", "guest": "Si", "share": 0.1, "nitrogen": 0.2}, "what": "one cell of amorphous Ga₀.₉Si₀.₁O₁.₁₃N₀.₂₈", "formula": "Ga47N15O58Si5", "method": "Quenched from the melt with the learned potential PET-MAD, which also gave the vibrations, and relaxed with its cell in r²SCAN (our DFT code). The gap with vibrations is from one snapshot, so its difference from the gap at rest is noisy. A gap is at Γ. It passes over one filled level for every 20 anions, and up to as many empty ones that are spread over fewer than ten atoms. The optical permittivity is from r²SCAN in VASP.", "check_against_measurements": {"summary": "Barriers for holes were compared with 18 photoemission values from three groups, mostly of simple oxides on GaN. A change of insulator within one group's values was 0.63 eV off, against 1.03 eV for predicting no change, but among the metal oxides alone it was hardly better than predicting no change. Barriers for electrons failed the same check (1.6 eV off, no better than no change), and oxynitrides, the interface's own dipole and the other properties are unchecked.", "properties": {"barrier for holes": {"bar": "missed, with an error in a change of 0.63 eV, where 0.5 was allowed and predicting no change gives 1.03", "least_change_taken_as_resolved": "0.65 eV"}}, "failed": {"barrier for electrons": "an error in a change of 1.63 eV, against a bar of 0.50 and 1.60 for predicting no change"}}, "caveats": ["By our own rule, a cell is partly crystallised if its cations' strongest Bragg peak is over half a perfect crystal's. Glassy ones have 0.15 to 0.4 of it, and some lie between.", "The hybrid's gaps of these glasses can miss those of real films by about 2 eV either way. Silica's is 9.9 eV against a measured 8.9 (Afanas'ev and Stesmans, 2000), and MgO's barriers on GaN are 2.3 eV for holes and 0.1 for electrons, against a measured 1.2 and 2.8 (Supardan and colleagues, 2019)."], "caution": "Some of these results are doubtful; see the notes after them.", "quench_ps": 13.8, "partly_crystallised": false, "density_g_cm3": 4.419, "optical_permittivity_zz": 3.431, "gap_ev": {"r2scan": 2.306, "hse06": 3.365, "dielectric_dependent_pbe0": 4.484, "dielectric_dependent_pbe0_with_vibrations": 4.265}, "cations": {"Ga": {"anions_around": 4.191, "median_bond_angstrom": 1.891}, "Si": {"anions_around": 4.0, "median_bond_angstrom": 1.665}}, "largest_force_left_ev_angstrom": 0.011, "structure_from_learned_potential": {"lattice_angstrom": [[11.966, 0.0, 0.0], [0.0, 11.966, 0.0], [0.0, 0.0, 11.966]], "sites_fractional": [["O", 0.1635, 0.9435, 0.7058], ["O", 0.4692, 0.7058, 0.9137], ["O", 0.3937, 0.7381, 0.3509], ["O", 0.9254, 0.293, 0.2557], ["Ga", 0.3985, 0.8938, 0.3764], ["Ga", 0.3305, 0.1297, 0.5288], ["Ga", 0.2028, 0.4568, 0.3043], ["Ga", 0.8901, 0.5581, 0.0692], ["O", 0.1043, 0.2082, 0.0639], ["O", 0.0731, 0.3493, 0.5913], ["Ga", 0.0391, 0.8439, 0.6958], ["Ga", 0.3924, 0.0838, 0.9822], ["Ga", 0.092, 0.497, 0.551], ["O", 0.4882, 0.9626, 0.9988], ["O", 0.0294, 0.3134, 0.8653], ["O", 0.5383, 0.5286, 0.0276], ["O", 0.6537, 0.3012, 0.9246], ["Ga", 0.5038, 0.6611, 0.4325], ["Ga", 0.5541, 0.9803, 0.5847], ["Ga", 0.9183, 0.914, 0.9309], ["O", 0.0801, 0.4882, 0.3894], ["Ga", 0.8261, 0.2992, 0.1376], ["Ga", 0.3619, 0.4218, 0.5266], ["Ga", 0.8662, 0.1473, 0.3287], ["N", 0.3501, 0.1639, 0.1051], ["Ga", 0.358, 0.611, 0.6453], ["Ga", 0.7447, 0.6334, 0.2896], ["Ga", 0.1475, 0.9575, 0.859], ["N", 0.7257, 0.5759, 0.5855], ["O", 0.4834, 0.7548, 0.1518], ["O", 0.7616, 0.1666, 0.2066], ["N", 0.2347, 0.4216, 0.9921], ["O", 0.6162, 0.5761, 0.3611], ["Ga", 0.8865, 0.9973, 0.509], ["O", 0.4019, 0.9616, 0.2302], ["Si", 0.7806, 0.892, 0.7026], ["O", 0.4518, 0.1501, 0.8523], ["O", 0.8274, 0.1737, 0.7717], ["Ga", 0.5029, 0.5582, 0.8601], ["Si", 0.6497, 0.6852, 0.6354], ["O", 0.2554, 0.3149, 0.7572], ["N", 0.3799, 0.0073, 0.6115], ["O", 0.8876, 0.7487, 0.5236], ["Ga", 0.0062, 0.1847, 0.9529], ["Ga", 0.742, 0.6914, 0.8647], ["Ga", 0.0507, 0.2066, 0.5333], ["Ga", 0.5661, 0.6805, 0.0432], ["O", 0.4076, 0.2704, 0.5571], ["Ga", 0.403, 0.0261, 0.7664], ["O", 0.8496, 0.568, 0.4043], ["O", 0.0586, 0.1567, 0.6813], ["O", 0.5706, 0.1268, 0.5391], ["O", 0.708, 0.9548, 0.6071], ["O", 0.666, 0.7973, 0.9679], ["O", 0.259, 0.7121, 0.076], ["O", 0.3531, 0.5592, 0.7889], ["N", 0.0474, 0.5609, 0.0338], ["O", 0.7863, 0.9342, 0.8358], ["Ga", 0.752, 0.815, 0.1416], ["O", 0.7001, 0.6692, 0.1337], ["Ga", 0.984, 0.5951, 0.3252], ["Ga", 0.0284, 0.786, 0.4638], ["Ga", 0.2598, 0.88, 0.5981], ["O", 0.0231, 0.9409, 0.448], ["O", 0.9636, 0.5602, 0.594], ["O", 0.7594, 0.7887, 0.3076], ["O", 0.3509, 0.7662, 0.6663], ["Ga", 0.5345, 0.2783, 0.827], ["O", 0.8879, 0.6174, 0.2096], ["O", 0.0085, 0.096, 0.2851], ["O", 0.4611, 0.4021, 0.8668], ["N", 0.7961, 0.4334, 0.0712], ["N", 0.184, 0.3148, 0.2321], ["O", 0.7907, 0.0145, 0.3891], ["Ga", 0.2043, 0.5697, 0.0727], ["O", 0.871, 0.6626, 0.9443], ["N", 0.9137, 0.9422, 0.6591], ["O", 0.2749, 0.5552, 0.2172], ["Ga", 0.2576, 0.2474, 0.3535], ["Ga", 0.3447, 0.6985, 0.2003], ["O", 0.2432, 0.5185, 0.5789], ["O", 0.0848, 0.5485, 0.8105], ["Ga", 0.6693, 0.4503, 0.9861], ["O", 0.5407, 0.9313, 0.4258], ["O", 0.2917, 0.0068, 0.8833], ["N", 0.1839, 0.1561, 0.4625], ["O", 0.3764, 0.1474, 0.3392], ["Si", 0.3343, 0.0837, 0.2231], ["Ga", 0.2452, 0.2874, 0.084], ["Ga", 0.744, 0.0465, 0.1103], ["O", 0.2611, 0.9188, 0.4402], ["Ga", 0.0836, 0.4465, 0.9268], ["Ga", 0.11, 0.2952, 0.7335], ["Ga", 0.6779, 0.9177, 0.346], ["Ga", 0.0575, 0.2217, 0.2119], ["O", 0.8662, 0.1989, 0.017], ["O", 0.5863, 0.7504, 0.5325], ["N", 0.7407, 0.7575, 0.7206], ["Ga", 0.0271, 0.6626, 0.8979], ["Ga", 0.1303, 0.023, 0.3714], ["O", 0.1238, 0.7737, 0.5867], ["N", 0.5301, 0.9267, 0.7675], ["Ga", 0.9409, 0.079, 0.7457], ["N", 0.0359, 0.8193, 0.8601], ["N", 0.4628, 0.5419, 0.5347], ["O", 0.6821, 0.071, 0.97], ["Si", 0.8554, 0.6147, 0.535], ["O", 0.3091, 0.3869, 0.3917], ["Ga", 0.7584, 0.1908, 0.9014], ["Ga", 0.5126, 0.9056, 0.1363], ["O", 0.5424, 0.6548, 0.7184], ["O", 0.5873, 0.2932, 0.6888], ["Si", 0.5525, 0.2548, 0.5658], ["Ga", 0.309, 0.4223, 0.8491], ["O", 0.6066, 0.3413, 0.4771], ["O", 0.072, 0.715, 0.3414], ["Ga", 0.4674, 0.7822, 0.7795], ["Ga", 0.6227, 0.939, 0.9011], ["Ga", 0.6245, 0.4884, 0.5017], ["O", 0.6696, 0.5538, 0.8655], ["N", 0.0128, 0.0415, 0.8893], ["O", 0.9141, 0.1562, 0.4854], ["O", 0.2061, 0.0482, 0.2396], ["O", 0.8524, 0.9201, 0.0727], ["N", 0.6547, 0.9401, 0.1873]]}, "structure_after_r2scan": {"lattice_angstrom": [[11.674, -0.165, 0.068], [-0.165, 11.938, 0.279], [0.068, 0.279, 12.293]], "sites_fractional": [["O", 0.1668, 0.9485, 0.7031], ["O", 0.467, 0.696, 0.9166], ["O", 0.3912, 0.7409, 0.35], ["O", 0.9277, 0.2905, 0.2519], ["Ga", 0.3944, 0.8965, 0.3721], ["Ga", 0.3224, 0.1322, 0.5482], ["Ga", 0.2016, 0.4487, 0.2997], ["Ga", 0.8896, 0.5574, 0.0756], ["O", 0.1013, 0.2119, 0.0659], ["O", 0.0686, 0.3501, 0.5867], ["Ga", 0.0363, 0.8487, 0.6969], ["Ga", 0.3916, 0.0813, 0.9763], ["Ga", 0.0916, 0.4973, 0.5401], ["O", 0.4827, 0.9584, 0.0023], ["O", 0.028, 0.312, 0.8654], ["O", 0.5366, 0.5187, 0.0278], ["O", 0.6573, 0.3026, 0.9169], ["Ga", 0.5019, 0.669, 0.4376], ["Ga", 0.555, 0.9894, 0.5636], ["Ga", 0.9176, 0.911, 0.9291], ["O", 0.0802, 0.4881, 0.3837], ["Ga", 0.8267, 0.2933, 0.1365], ["Ga", 0.3572, 0.4249, 0.5264], ["Ga", 0.8652, 0.1453, 0.3294], ["N", 0.3495, 0.1609, 0.0931], ["Ga", 0.3601, 0.6091, 0.6494], ["Ga", 0.745, 0.6345, 0.2912], ["Ga", 0.1474, 0.9581, 0.8531], ["N", 0.7239, 0.5797, 0.5907], ["O", 0.4802, 0.7482, 0.1502], ["O", 0.7615, 0.1587, 0.2058], ["N", 0.2359, 0.4231, 0.9892], ["O", 0.6124, 0.5849, 0.3679], ["Ga", 0.8825, 0.9973, 0.5131], ["O", 0.3999, 0.96, 0.227], ["Si", 0.7734, 0.8965, 0.7074], ["O", 0.4593, 0.1472, 0.8478], ["O", 0.8271, 0.1762, 0.7731], ["Ga", 0.5024, 0.5553, 0.862], ["Si", 0.6485, 0.687, 0.6397], ["O", 0.2509, 0.3181, 0.7543], ["N", 0.3885, 0.0081, 0.6155], ["O", 0.8832, 0.7544, 0.5254], ["Ga", 0.0089, 0.1798, 0.9547], ["Ga", 0.7408, 0.6936, 0.8688], ["Ga", 0.053, 0.2077, 0.5323], ["Ga", 0.5617, 0.6715, 0.0472], ["O", 0.4063, 0.2715, 0.5589], ["Ga", 0.414, 0.0209, 0.7678], ["O", 0.8478, 0.5761, 0.4076], ["O", 0.0604, 0.159, 0.679], ["O", 0.5765, 0.1366, 0.5219], ["O", 0.7029, 0.9606, 0.6105], ["O", 0.6651, 0.7918, 0.9738], ["O", 0.2493, 0.7171, 0.0841], ["O", 0.345, 0.5601, 0.7917], ["N", 0.0484, 0.5564, 0.0329], ["O", 0.7832, 0.9331, 0.8368], ["Ga", 0.7508, 0.8121, 0.139], ["O", 0.6972, 0.6636, 0.1406], ["Ga", 0.9868, 0.6018, 0.3272], ["Ga", 0.0307, 0.7885, 0.4709], ["Ga", 0.2627, 0.8788, 0.6025], ["O", 0.0224, 0.943, 0.4558], ["O", 0.9674, 0.5649, 0.5853], ["O", 0.7658, 0.7893, 0.3017], ["O", 0.3506, 0.7646, 0.6695], ["Ga", 0.5401, 0.28, 0.8182], ["O", 0.892, 0.6129, 0.2121], ["O", 0.0085, 0.093, 0.2897], ["O", 0.4628, 0.3997, 0.8569], ["N", 0.7957, 0.4287, 0.0715], ["N", 0.1943, 0.3094, 0.2308], ["O", 0.7881, 0.0121, 0.3927], ["Ga", 0.2076, 0.5689, 0.0697], ["O", 0.8689, 0.6657, 0.9519], ["N", 0.9106, 0.9474, 0.6625], ["O", 0.2795, 0.5489, 0.2118], ["Ga", 0.2755, 0.2449, 0.3506], ["Ga", 0.3375, 0.6982, 0.2048], ["O", 0.2414, 0.5196, 0.579], ["O", 0.0736, 0.5512, 0.8138], ["Ga", 0.6697, 0.4451, 0.9848], ["O", 0.5416, 0.9322, 0.418], ["O", 0.2935, 0.0054, 0.879], ["N", 0.1898, 0.157, 0.4628], ["O", 0.3913, 0.1532, 0.3172], ["Si", 0.3387, 0.086, 0.215], ["Ga", 0.2496, 0.2883, 0.0817], ["Ga", 0.7508, 0.0464, 0.105], ["O", 0.2634, 0.9219, 0.4477], ["Ga", 0.08, 0.4455, 0.9274], ["Ga", 0.101, 0.3, 0.7304], ["Ga", 0.6819, 0.9149, 0.3367], ["Ga", 0.0619, 0.2181, 0.2125], ["O", 0.8641, 0.1921, 0.0186], ["O", 0.5854, 0.754, 0.5374], ["N", 0.7377, 0.759, 0.725], ["Ga", 0.0258, 0.6631, 0.9], ["Ga", 0.133, 0.0258, 0.3772], ["O", 0.1217, 0.7773, 0.5942], ["N", 0.5324, 0.919, 0.7803], ["Ga", 0.9388, 0.0804, 0.7473], ["N", 0.0352, 0.8205, 0.8578], ["N", 0.4616, 0.5447, 0.5392], ["O", 0.6818, 0.0669, 0.9701], ["Si", 0.854, 0.619, 0.5344], ["O", 0.3067, 0.3878, 0.3957], ["Ga", 0.7594, 0.1903, 0.9009], ["Ga", 0.5097, 0.9013, 0.1366], ["O", 0.537, 0.6512, 0.7206], ["O", 0.5921, 0.2855, 0.6816], ["Si", 0.5549, 0.2586, 0.5607], ["Ga", 0.3059, 0.4185, 0.8472], ["O", 0.6079, 0.3528, 0.4754], ["O", 0.0775, 0.7208, 0.3531], ["Ga", 0.4638, 0.7774, 0.7842], ["Ga", 0.6192, 0.9345, 0.908], ["Ga", 0.6225, 0.4972, 0.5058], ["O", 0.6713, 0.5525, 0.8663], ["N", 0.0141, 0.0429, 0.8867], ["O", 0.9145, 0.1562, 0.4827], ["O", 0.2081, 0.0498, 0.2458], ["O", 0.8552, 0.9185, 0.0682], ["N", 0.6562, 0.9359, 0.1829]]}, "notes_on_the_results": {"known_limit": "Against 12 measured cases on GaN and SiC, ten of this method's conduction edges were within about 0.8 eV, as often high as low. MgO's was about 3 eV too low, and that of an oxide of Al and Ti 1.5 eV too high. So a change in the barrier for electrons between insulators was no better than predicting none. "}, "run_times": ["r²SCAN and HSE06 on the channel's crystal in our DFT code (4 atoms): 11 s on 16 vCPUs (Intel Xeon).", "melt, quench and vibrations of the glass with PET-MAD, 6 runs (125 atoms): 1,609 to 3,774 s each on 4 vCPUs (AMD EPYC, Intel Xeon).", "r²SCAN relaxation of the glass in our DFT code, 6 runs (125 atoms): 182 to 498 s each on 16 vCPUs (AMD EPYC, Intel Xeon).", "levels of the glass in our DFT code, once with HSE06 and twice with dielectric-dependent PBE0, 6 runs (125 atoms): 555 to 906 s each on 16 vCPUs (AMD EPYC, Intel Xeon).", "melt and quench of the insulator on the channel with PET-MAD, 10 runs (316 atoms): 1,056 to 1,974 s each on 16 vCPUs (AMD EPYC, Intel Xeon).", "r²SCAN relaxation of the stack in our DFT code, 10 runs (406 atoms): 410 to 877 s each on 16 vCPUs (AMD EPYC, Intel Xeon)."]}